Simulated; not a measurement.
{"formula": "Mg2Si", "space_group": "Fm-3m", "property": "the elastic constants, and the bulk, shear and Young's moduli, in a hybrid", "method": {"name": "small strains in a hybrid, starting from the crystal as relaxed in r²SCANh", "program": "dft", "run_in": "r²SCANh", "as_run": ["The DFT code strained the relaxed crystal in r²SCANh. Its stresses are corrected for a coarse k-mesh by runs of r²SCAN."], "in_general": "The crystal is strained slightly along each independent direction, in the hybrid that relaxed it and its own magnetic order. Each cell's atoms are relaxed on a coarse k-mesh, and r²SCAN's change of stress on a fine one corrects for that, except in a magnetic or correlated insulator, or where a strain nearly closes r²SCAN's gap. The moduli are Hill's means at 0 K. The DFT code relaxes the crystal and each strained cell's atoms, and gives the stresses. Our own scripts combine them and fit the constants."}, "notes": ["The DFT code strained the relaxed crystal in r²SCANh. Its stresses are corrected for a coarse k-mesh by runs of r²SCAN."], "values": {"bulk_modulus_in_GPa": 59, "shear_modulus_in_GPa": 52, "Young's_modulus_in_GPa": 121}, "structure": {"cell": {"a": 6.33}, "sites": [["Mg", "8c", 0.25, 0.25, 0.25], ["Si", "4a", 0, 0, 0]], "relaxed_in": "r²SCANh", "starting_structure": "a measured one from the Crystallography Open Database"}, "notes_on_the_results": {"notes": ["Elastic constants in GPa (atoms relaxed under strains of about 1%): C₁₁ = 131, C₁₂ = 23.4, C₄₄ = 51.5.", "A polycrystal, by Hill's mean: bulk modulus 59.2 GPa, shear modulus 52.3 GPa, Young's modulus 121 GPa, Poisson's ratio 0.16.", "Held at the hybrid's lattice and not its own, and with its atoms relaxed, r²SCAN gives a bulk modulus of 59.1 GPa and a shear modulus of 51.5 GPa."]}, "run_times": {"this_calculation": ["r²SCAN relaxation in a fixed cell for the elastic constants (3 atoms, 17×17×17 k-mesh, 1 step): 5 s on 4 vCPUs (AMD EPYC).", "r²SCAN relaxation in a fixed cell for the elastic constants, 2 runs (3 atoms, 17×17×17 k-mesh, 3 steps): 12 to 16 s each on 16 vCPUs.", "r²SCANh relaxation in a fixed cell for the elastic constants, 2 runs (3 atoms, 5×5×5 k-mesh, 2 steps): 14 to 17 s each on 16 vCPUs.", "r²SCAN single point for the elastic constants, 4 runs (3 atoms): from 1 s (5×5×5 k-mesh) to 9 s (17×17×17 k-mesh) on 4 vCPUs (AMD EPYC), summing to 20 s.", "Together these used 17 vCPU-minutes."]}}